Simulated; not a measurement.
{"formula": "Ag3CuS2", "space_group": "I4_1/amd", "property": "relaxed structure and ground state", "method": {"name": "AM05", "program": "VASP 6.6.1", "in_general": "The crystal is relaxed with density functional theory in VASP, a plane-wave PAW code, using AM05, a GGA functional, with spin. DFT starts from a learned potential's guess (PET-MAD or PET-OMat) where that lies near the starting structure, and from the starting structure too where the guess goes far. A few collinear magnetic orders are tried wherever a moment survives, and the relaxation keeps the starting symmetry unless such an order lowers it. All this is at 0 K, for perfectly ordered crystals, without zero-point energy, spin–orbit coupling, a Hubbard U or long-range dispersion forces. VASP gives the energies, forces and stresses, and our own optimiser moves the atoms and the cell, with the stress corrected for the finite cutoff."}, "values": {"volume_Å3_per_atom": 17.45, "density_g_per_cm3": 7.16, "band_gap_eV": 0.11, "least_direct_gap_eV": 0.11, "magnetic_order": "none"}, "structure": {"origin_choice": 2, "cell": {"a": 8.398, "c": 11.876}, "sites": [["Ag", "8c", 0, 0, 0], ["Ag", "16g", 0.3139, 0.5639, 0.875], ["Cu", "8e", 0, 0.25, 0.2291], ["S", "16h", 0, -0.0064, 0.2126]], "relaxed_in": "AM05", "starting_structure": "a measured one from the Crystallography Open Database", "before_relaxation": {"space_group": "I4_1/amd", "origin_choice": 2, "cell": {"a": 8.671, "c": 11.757}, "sites": [["Ag", "8c", 0, 0, 0], ["Ag", "16g", 0.3119, 0.5619, 0.875], ["Cu", "8e", 0, 0.25, 0.2153], ["S", "16h", 0, 0.001, 0.2125]]}}, "measured": ["Measured at an unlisted temperature: a = 8.671 Å and c = 11.757 Å (Baker et al., Australian Journal of Chemistry, 1992; COD 9012598). The relaxed volume is 5.2% smaller. In the measured cell, the relaxed fractional coordinates put every atom within 0.17 Å of its measured place. One Ag atom's 2 nearest Cu in the measured crystal lie at a mean of 2.97 Å, and in the relaxed one the same atoms lie at a mean of 2.81 Å. Either the calculation or the measurement may be at fault, since published coordinates are often much less sure than the cell."], "notes_on_the_results": {"notes": ["Relaxed Ag₃CuS₂: space group I4_1/amd, 24 atoms in the primitive cell, 17.45 Å³ per atom, 7.16 g/cm³", "Neighbours: Ag1 has 6 S (2 at 2.53 and 4 at 2.96 Å, the nearest two 180° apart) and 4 Ag at 3.07 Å [AgS₆ octahedron, uneven bonds, angles 81 to 99°]. Ag2 has 4 S (2 at 2.55 and 2 at 2.89 Å), 4 Cu (2 at 2.81 and 2 at 3.30 Å) and 6 Ag (2 at 3.07, 2 at 3.13 and 2 at 3.16 Å). Cu has 2 S at 2.16 Å (170° apart) and 8 Ag (4 at 2.81 and 4 at 3.30 Å). S has 1 Cu at 2.16 Å and 7 Ag (3 at 2.53 to 2.55 and 4 at 2.89 to 2.96 Å). The shortest Cu–Cu distance is 3.47 Å.", "Elemental S couldn't be calculated in AM05, so there is no formation energy.", "Magnetism: no moments survive from a start with parallel spins.", "Band gap (AM05): 0.11 eV, direct, at Γ."]}, "run_times": {"this_calculation": ["VASP, AM05 single point, 3 runs (24 atoms): from 2.2 min (4×4×4 k-mesh) to 2.4 min (75 k-points) on 32 vCPUs (AMD EPYC), summing to 6.8 min.", "The learned potential PET-OMat, finite-difference Hessian to precondition DFT's relaxation (24 atoms): 11 s on 4 vCPUs (AMD EPYC).", "VASP, AM05 relaxation (24 atoms, 3×3×3 k-mesh, 8 steps): 13 min on 32 vCPUs (AMD EPYC).", "VASP, AM05 single point with band energies (24 atoms, 75 k-points, bands at 62 k-points): 9.6 min on 32 vCPUs (AMD EPYC).", "Together these used 16 vCPU-hours."]}}